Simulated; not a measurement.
{"formula": "YBiRuO6", "space_group": "P-31c", "property": "magnetic ordering temperature, exchange couplings and magnons", "method": {"name": "r²SCAN linear response, with a classical Monte Carlo", "program": "The DFT code and UppASD 6.0.2"}, "notes": ["These values belong to the calculated collinear order, which may well not be the real one, and another order would have others.", "The spins are turned slightly, with all the electrons free to relax, and the energy is mapped on E = −Σ J e·e over pairs of unit vectors, so a positive J favours parallel spins.", "The Curie–Weiss temperature is much rougher than an ordering temperature, and can have the wrong sign where couplings compete.", "A coupling's neighbours are the number of such pairs that an atom of its first site has, on average.", "The values leave out spin–orbit coupling.", "The remaining notes are on the crystal's structure and ground state.", "Without a U, r²SCAN can turn an insulating oxide or halide with moments into a metal.", "The magnetic orders were compared without spin–orbit coupling, which is strong on Ru, and can change which is lowest.", "r²SCAN can give a metal moments that are too large, or that the real one lacks, and can choose the wrong order."], "caution": "Some of these results are doubtful; see the notes after them.", "values": {"curie_temperature_K": 179, "mean_field_temperature_K": 213, "curie_weiss_temperature_K": 213, "model_keeps_the_order": true, "magnon_bandwidth_meV": 74, "spin_wave_stiffness_meV_Å2": 338, "exchange_stiffness_pJ_per_m": 2.4, "mean_spins_with_what_they_induce_μB": {"Ru": 2.1}, "chief_couplings": [{"pair": "Ru–Ru", "distance_Å": 5.49, "neighbours": 6, "J_meV": 2.82}, {"pair": "Ru–Ru", "distance_Å": 5.6, "neighbours": 6, "J_meV": 3.06}, {"pair": "Ru–Ru", "distance_Å": 7.84, "neighbours": 6, "J_meV": 3.41}, {"pair": "Ru–Ru", "distance_Å": 9.57, "neighbours": 6, "J_meV": 0.24}, {"pair": "Ru–Ru", "distance_Å": 9.57, "neighbours": 6, "J_meV": 0.07}, {"pair": "Ru–Ru", "distance_Å": 10.97, "neighbours": 6, "J_meV": -0.34}, {"pair": "Ru–Ru", "distance_Å": 12.32, "neighbours": 6, "J_meV": -0.25}, {"pair": "Ru–Ru", "distance_Å": 12.32, "neighbours": 6, "J_meV": -0.14}]}, "structure": {"cell": {"a": 5.486, "c": 9.245}, "sites": [["Y", "2c", "1/3", "2/3", 0.25], ["Bi", "2b", 0, 0, 0], ["Ru", "2d", "2/3", "1/3", 0.25], ["O", "12i", 0.0405, 0.3738, 0.6322]], "relaxed_in": "r²SCAN", "starting_structure": "a calculated one from the Alexandria database"}, "ground_state": {"method": "r²SCAN", "program": "dft", "energy_above_hull_meV_per_atom": 112, "magnetic_order": "ferromagnetic"}, "notes_on_the_results": {"notes": ["An oxide or a halide without a gap is often a false metal, whose couplings can be far from the real crystal's.", "In this calculation it is a metal.", "All of one atom's couplings add up to: Ru +55.1 meV. The model fades them out between 12 and 24 Å, and each sum is of the faded ones, though the chief couplings are given whole.", "In the model this order is stable against every small turn, so no spiral, canting or other order lies lower.", "The magnons are from linear spin-wave theory without anisotropy. The higher magnons would be broadened by the electrons' spin flips.", "The response is on a k-mesh of 486 points, with a smearing of 0.1 eV.", "A metal's distant couplings converge slowly. In our test on 142 metals of up to 16 atoms, by the force theorem, a k-mesh 1.5 times as fine, with the couplings faded out by 36 Å, changed the mean-field temperature by a median 1%. It changed those stiffnesses and magnon speeds that we would give as values by a median 3%, and one in ten by over 14%, and it reversed the order's stability against small turns in 9 of the metals."]}, "run_times": {"this_property": ["r²SCAN single point (18 atoms, 75 k-points, spin-polarised, light settings): 14 s on 4 vCPUs (AMD EPYC).", "r²SCAN single point with exchange couplings (18 atoms, 486 k-points, spin-polarised): 6.3 min on 8 vCPUs (Intel Xeon).", "UppASD, classical Heisenberg Monte Carlo temperature scan with the model's ground state and spin waves (2 spins and 502 couplings per cell, supercells of some thousands of spins): 4.6 min on 2 vCPUs (AMD EPYC).", "Together these used 60 vCPU-minutes."]}}